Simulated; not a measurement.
{"formula": "ZrNbO4", "space_group": "P2_1/c", "property": "orbital make-up of the electronic states", "method": {"name": "r²SCAN, with Löwdin's projections of the states", "program": "our DFT code", "known_error": "In our tests on 61 crystals, our DFT code and VASP agreed within 0.05 eV on a centre and 1 point on a share nine times in ten, but another choice of orbitals often changes a share by 10 to 60% of itself, and typically moves a centre by 0.1 eV, or by 0.3 for an early metal's d and 0.7 for a metal's p."}, "notes": ["Our DFT code projects the states on free atoms' orbitals, made orthogonal by Löwdin's method, and our own script averages over energy, so counts and shares are approximate.", "A shell's centre is the mean energy of the middle 80% of its filled states, over all its element's atoms, and its marks are the means around their 10% and 90% points. Its count includes its share of the bonds, so a formally empty shell has one too.", "What a shell has below the lowest energy that is counted, as in the 2s bands of N, O and F, is left out, so its count can be short.", "Energies are from the Fermi level, and states are counted down to −12 eV. A shell may have gaps between its marks, so its centre is a mean and needn't be a level. Weight in a distant band can pull a mark far out, and the centre too.", "Densities of states are of both spins, and are converged to about 5%, except beside narrow peaks and in dips. Those at the Fermi level are averaged over about 0.1 eV, so beside a steep edge they take in its tail.", "The rest of the states lies in shells that aren't named, such as most elements' outer s, or in no orbital, as between the atoms. Most metals' empty p shells aren't projected on, so their neighbours' counts and shares take in part of that weight.", "The remaining notes are on the crystal's structure and ground state.", "Without a U, r²SCAN can turn an insulating oxide or halide with moments into a metal.", "r²SCAN can give a metal moments that are too large, or that the real one lacks, and can choose the wrong order."], "caution": "Some of these results are doubtful; see the notes after them.", "structure": {"cell": {"a": 5.784, "b": 4.821, "c": 5.814, "beta": 112.94}, "sites": [["Zr", "2a", 0, 0, 0], ["Nb", "2d", 0.5, 0, 0.5], ["O", "4e", 0.1521, 0.1938, 0.3492], ["O", "4e", 0.3557, 0.7083, 0.6515]], "relaxed_in": "r²SCAN", "starting_structure": "a calculated one from the Alexandria database"}, "values": {"filled_shells": {"Zr 4d": {"electrons_per_atom": 1.7, "centre_eV": -6.34, "lower_mark_eV": -7.6, "upper_mark_eV": -4.1}, "Nb 4d": {"electrons_per_atom": 2.7, "centre_eV": -5.08, "lower_mark_eV": -7.7, "upper_mark_eV": -0.1}, "O 2p": {"electrons_per_atom": 4.9, "centre_eV": -5.47, "lower_mark_eV": -7.3, "upper_mark_eV": -3.9}}, "states_at_the_fermi_level_per_eV_per_atom": 0.19, "mean_states_per_eV_per_atom_in_ranges_from_the_fermi_level": {"−1.5 to 0 eV": 0.11, "−0.3 to 0 eV": 0.47, "0 to 0.3 eV": 0.083, "0 to 1.5 eV": 0.38}, "shares_at_the_fermi_level_percent": {"Nb 4d": 73, "O 2p": 18, "Zr 4d": 5, "the rest": 4}, "states_at_the_fermi_level_per_eV_per_atom_of_its_element": {"Zr 4d": 0.051, "Nb 4d": 0.83, "O 2p": 0.051}}, "ground_state": {"method": "r²SCAN", "program": "our DFT code", "energy_above_hull_meV_per_atom": 99, "magnetic_order": "antiferromagnetic"}, "notes_on_the_results": {"notes": ["Averaged over about 0.1 eV, the curve that gives the ranges' means has 0.335 at its own Fermi level, so the figures at the Fermi level depend much on how the states are smeared and sampled.", "Within 1.5 eV of the Fermi level the density of states, per eV and atom and averaged over about 0.1 eV, is highest (0.78) at the upper end of that range. Unaveraged, it is under 0.002, as in a gap or a very light band, from about −3.10 to −0.40 eV.", "The remaining notes are on the crystal's structure and ground state.", "Another structure of this formula, one from the Materials Project in space group C2/c, lies 19 meV per atom below the crystal.", "Against the structure on which the magnetic orders were first compared, the lowest one's relaxation shifts atoms by up to 0.05 Å."]}, "run_times": {"this_property": ["Our DFT code, r²SCAN single point with density of states (24 atoms, 192 k-points, 1,176-point k-mesh for the density of states, spin-polarised): 3.4 min on 16 vCPUs (AMD EPYC)."]}}